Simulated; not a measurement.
{"formula": "La2Y3Ga4", "space_group": "P2_1/c", "property": "plasma frequency and Fermi velocity", "method": {"name": "r²SCAN", "program": "The DFT code and BoltzTraP2 26.3.1", "known_error": "In our tests on 28 metals, its plasma frequencies missed the measured ones by 13% in the median and were mostly too high, most of all in the magnets Fe and FeSn, at 1.7 and 2.6 times the measured."}, "notes": ["BoltzTraP2 interpolated the bands from 138 irreducible k-points. The sums over the Fermi surface are at 300 K, without spin–orbit coupling. The plasma frequency is Drude's, unscreened. All electrons are taken to have one mean free path λ, which isn't calculated. Correlations that make electrons heavier are left out."], "structure": {"cell": {"a": 8.078, "b": 8.063, "c": 7.732, "beta": 106.88}, "sites": [["La", "4e", 0.3053, 0.1793, 0.4209], ["Y", "2a", 0, 0, 0], ["Y", "4e", 0.2563, 0.6763, 0.2499], ["Ga", "4e", 0.0021, 0.1153, 0.6212], ["Ga", "4e", 0.4207, 0.5314, 0.6268]], "relaxed_in": "r²SCAN", "starting_structure": "a calculated one from the Alexandria database"}, "values": {"plasma_frequency_eV": 1.44, "rms_fermi_velocity_1e5_m_per_s": 1.77, "resistivity_times_mean_free_path_1e-16_ohm_m2": 45.1, "lowest_plasma_frequency_eV": 1.16, "highest_plasma_frequency_eV": 1.6, "resistivity_times_mean_free_path_along_best_axis_1e-16_ohm_m2": 35.7, "resistivity_times_mean_free_path_along_worst_axis_1e-16_ohm_m2": 65.5}, "ground_state": {"method": "r²SCAN", "program": "dft", "energy_above_hull_meV_per_atom": 0, "magnetic_order": "none"}, "notes_on_the_results": {"notes": ["The plasma frequency is 1.60 eV at 19° from the normal to the ab plane, 1.52 along b and 1.16 at 19° from a, with a root mean square of 1.44. On their own k-mesh, these sums have 0.68 states per eV and atom at the Fermi level.", "The resistivity times λ is 35.7 × 10⁻¹⁶ Ω m² at 14° from [101], 43.0 along b and 65.5 at 12° from [10−1], with a harmonic mean of 45.1."]}, "run_times": {"this_property": ["r²SCAN single point with band energies, 3 runs (18 atoms, 90 k-points): from 23 s (bands at 52 k-points) to 76 s (bands at 320 k-points) on 16 vCPUs (AMD EPYC), summing to 2.1 min.", "BoltzTraP2, band interpolation and Boltzmann transport, 2 runs (18 atoms, 10 bands): 3 s (138 irreducible k-points) and 4 s (52 irreducible k-points) on 4 vCPUs (AMD EPYC).", "Together these used 34 vCPU-minutes."]}}